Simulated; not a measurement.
{"formula": "MoCoNi2", "space_group": "Cmcm", "property": "Bader charges", "method": {"name": "r²SCAN, with Bader's analysis of the density", "program": "our DFT code", "known_error": "In our tests on over 100 crystals, our DFT code's and VASP's mean charges of an element differed by 0.01 e in the median, and by about 0.3 e at most, in perchlorates, where our DFT code's match a calculation with all the electrons."}, "notes": ["A Bader charge is not an oxidation state: in a salt it's usually smaller, and in an alloy it also counts how the atoms share the space.", "Our own script averages the atoms' charges, and gives any maximum of the density on a bond between two like atoms of a non-metal or metalloid to those atoms.", "Electrons between the atoms, as in an electride, count as an atom's unless the density has a maximum there.", "The remaining notes are on the crystal's structure and ground state.", "r²SCAN puts the magnetic metals Cr, Fe and Co too low in energy beside many of their compounds, so one that has been made can seem unstable, most of all where that element is among its competing phases.", "r²SCAN can give a metal moments that are too large, or that the real one lacks, and can choose the wrong order."], "structure": {"cell": {"a": 5.007, "b": 8.899, "c": 4.163}, "sites": [["Mo", "4c", 0, 0.173, 0.25], ["Co", "4c", 0, 0.6679, 0.25], ["Ni", "8g", 0.2469, 0.4222, 0.25]], "relaxed_in": "r²SCAN", "starting_structure": "a calculated one from the Alexandria database"}, "values": {"mean_charges_e": {"Mo": 0.73, "Co": -0.13, "Ni": -0.3}, "mean_basin_volumes_Å3": {"Mo": 13.0, "Co": 11.0, "Ni": 11.2}}, "ground_state": {"method": "r²SCAN", "program": "our DFT code", "energy_above_hull_meV_per_atom": 71, "magnetic_order": "antiferromagnetic"}, "run_times": {"this_property": ["Our DFT code, r²SCAN single point with Bader charges (16 atoms, 448 k-points, spin-polarised): 55 s on 16 vCPUs (AMD EPYC)."]}}